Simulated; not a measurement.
{"fragment": "I", "formula": "I", "covered_by": "Si*, 12 in the cell, or 8.8 a nm²", "face": "C54-TiSi₂(111)", "about": "Part of a network of reactions for the thermal atomic layer deposition of TiSi2 on itself. The slab was cut from the crystal at rev-vdW-DF2's lattice (a = 4.805, b = 8.267, c = 8.541 Å), and is 6.9 Å thick, with its lowest 42% of atoms held and Si outermost. In rev-vdW-DF2 it had the lowest surface energy of 26 endings of 9 low-index faces that aren't polar, each in its smallest cell, at chemical potentials midway between those of the film's equilibria with its two neighbouring solids. In rev-vdW-DF2's tests of this slab with Cl, CO and an adatom, a finer k-mesh than the energies' moved an energy of adsorption by up to 0.01 eV (1.1%), a wider cell (where the site was the same) by 0.006 eV (0.5%), and more held layers by 0.04 eV (3.5%), where the percentages are of those energies' mean size. The film is taken to be this form of the crystal, though it may grow in another, or be amorphous.", "method": "Plane-wave PAW DFT in our DFT code. rev-vdW-DF2 made the structures and vibrations, from starts that learned potentials proposed, and r²SCAN+rVV10, optB88-vdW and RPBE are single points on those structures. optB88-vdW is close kin to rev-vdW-DF2, so their agreement shows little. RPBE has no dispersion, so it binds large fragments too weakly, to the slab and to each other. A star marks what is adsorbed. Energies are electronic, with no zero-point energy unless they say so. PET-MAD ran with D3 dispersion. The slab is Ti24Si48, with its lowest 30 atoms held, in a cell of 1.36 nm² by 22.5 Å, with a dipole correction. Its k-mesh is 2×2 shifted for structures and 3×3 for energies, which are extrapolated from a Gaussian smearing of 0.2 eV. Each energy had a search for lower electronic states. rev-vdW-DF2's also tested for a magnet, and the other methods have spin only where it found one. In a bond or a structure the slab's atoms are marked (s) and the layer's (l), and z is from the slab's highest atom under the layer alone. Atoms count as bonded within 1.22 times the sum of their covalent radii plus 0.1 Å, and hollows of different stacking aren't told apart. Wavenumbers are with the slab held still, so by the reduced mass the stretch of a bond to one of its atoms is too low, by up to about half where that atom is much the lighter. The layer is held still too, so the stretch of a heavy atom's bond to one of its light atoms can be several times too low. The layer serves as the surface. Its atoms stay near their places in the lowest arrangement found in which all touch the slab, and none of the slab's moves by over about 1.8 Å. Each energy is taken against that layer alone. Whatever the equation names is added to the whole layer. Whether such a layer would form, or last at a process's temperature, isn't tested here.", "the_layer_alone_in_rev-vdW-DF2": {"copies_by_their_bonds": {"Si to 4 Si and 2 Ti": 6, "Si to 2 Si and 1 Ti": 6}, "contacts_of_bonding_length_between_copies": {"Si–Si": 12}, "it_rebuilds_the_face": "It moves atoms of the slab by up to about 1.2 Å."}, "known_errors": ["Against 9 binding energies of H, O and small molecules on Ru, Rh and Ir, derived from measurements, the mean absolute error was 0.33 eV (29% of the mean size) in rev-vdW-DF2, 0.49 (43%) in r²SCAN+rVV10, 0.33 (29%) in optB88-vdW and 0.29 (25%) in RPBE. In rev-vdW-DF2, all of them were too strong. RPBE's error is mostly that of NH₃ and two alkanes, which it binds too weakly or not at all. In rev-vdW-DF2, 7 differences between them of over 0.2 eV (0.61 on average) were 25% off, and 100% had the right sign. So rev-vdW-DF2 missed our pass mark (0.2 eV and 25%, with differences under 50% off and 85% right in sign). Trends between faces are barely tested. No measured case had a halogen, a precursor or a large ligand, or was on Mo or a compound.", "That check is of clean faces. Among spectators only two values were checked, water's binding among O on Ru and CO's barrier to burning among O on Rh (with 0.44 of a layer, against the measured 0.5), and the mean absolute error was 0.18 eV (20% of the mean size) in rev-vdW-DF2, 0.33 (37%) in r²SCAN+rVV10, 0.18 (21%) in optB88-vdW and 0.27 (30%) in RPBE. These are too few for a pass.", "A lower arrangement may exist. A fragment that is no step's reactant has seldom had such a start.", "Of 161 random states and tops on covered faces, a search twice as long from another seed found one lower by over 0.1 eV for 29 (18%), by 1.12 eV at most, and only a higher one for 25. It found one for 1 of the 2 that had none.", "In 14 random cases with no spin in the narrower cells, VASP's r²SCAN+rVV10 gave the saddles' heights over their two ends within 0.008 eV of this program's on average (1.0% of their mean size), and 0.04 eV at worst."], "search": "The learned potential PET-MAD relaxed 32 starts. Another learned potential relaxed the lowest again, with more starts. DFT relaxed 2 of the proposed structures.", "reaction": "I(g) → I*", "its_energy_eV": {"covered": {"rev-vdW-DF2": -2.25, "r²SCAN+rVV10": -2.3, "optB88-vdW": -2.24, "RPBE": -1.84, "range": "0.46 eV, 21% of their mean size (0.06 eV without RPBE)", "signs": "agree"}, "clean": {"rev-vdW-DF2": -2.46, "r²SCAN+rVV10": -2.45, "optB88-vdW": -2.44, "RPBE": -1.97}}, "rise_from_the_clean_face_eV": {"rev-vdW-DF2": 0.21, "r²SCAN+rVV10": 0.15, "optB88-vdW": 0.2, "RPBE": 0.13, "range": "0.08 eV, 46% of their mean size (0.06 eV without RPBE)", "signs": "agree"}, "in_rev-vdW-DF2": {"bonded": "I to 1 Si", "bonded_on_the_clean_face": "I to 1 Si and 1 Ti", "bonds_to_the_slab_Å": {"I1–Si(l)": [2.49]}, "bader_charge_e": -0.41, "work_function_eV": {"the_layer_alone": 5.03, "with_it": 5.04}, "structure_Å": "I1 0.00 0.00 3.46; Si(l) -0.02 0.23 0.98"}, "run_times": ["a search for a fragment's layers with the learned potential PET-MAD (102 atoms): 2,171 s on 16 vCPUs (AMD EPYC).", "anneals by molecular dynamics, and relaxations with a learned potential, and not DFT (84 atoms): 143 s on one shared H100.", "relaxations with a learned potential, and not DFT, 2 runs (84 to 85 atoms): 1 to 4 s each on one shared H100.", "rev-vdW-DF2 relaxation of a slab in our DFT code, 4 runs (84 to 85 atoms): 42 to 68 s each on 16 vCPUs (AMD EPYC).", "rev-vdW-DF2 single point on a slab in our DFT code, with a search for lower electronic states, 3 runs (84 to 85 atoms): 39 to 441 s each on 16 vCPUs (AMD EPYC, Intel Xeon).", "a search for a fragment's poses with the learned potential PET-MAD (85 atoms): 115 s on 16 vCPUs (Intel Xeon).", "r²SCAN+rVV10 single point on a slab in our DFT code, with a search for lower electronic states, 2 runs (84 to 85 atoms): 120 to 169 s each on 16 vCPUs (AMD EPYC, Intel Xeon).", "optB88-vdW single point on a slab in our DFT code, with a search for lower electronic states, 2 runs (84 to 85 atoms): 49 to 57 s each on 16 vCPUs (AMD EPYC, Intel Xeon).", "RPBE single point on a slab in our DFT code, with a search for lower electronic states, 2 runs (84 to 85 atoms): 39 to 48 s each on 16 vCPUs (AMD EPYC).", "rev-vdW-DF2 force constants of an adsorbate by finite differences in our DFT code (85 atoms): 65 s on 16 vCPUs (AMD EPYC)."]}